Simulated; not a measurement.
{"formula": "Fe5Sb(PO4)6", "space_group": "P1", "property": "effective masses", "method": {"name": "r²SCAN+U without spin–orbit coupling or phonons, as the bare bands' conductivity masses, averaged over each edge's carriers at 300 K", "program": "The DFT code and BoltzTraP2 26.3.1"}, "notes": ["A carrier's mass is the harmonic mean over directions.", "The distance to the next band is the least at one k-point, among the states within 0.1 eV of the edge.", "A density-of-states mass is that of one band with both spins which would hold as many carriers.", "Spin–orbit coupling on its heavy atoms can change the masses markedly.", "The moments are held in their order, which a real crystal may have lost at 300 K. Another order, even of nearly the same energy, can halve or double a heavy mass.", "Values are capped at 50 mₑ. A heavier mass is only rough, and the interpolation's noise can make it far too light.", "These masses can depend strongly on the U, and with the same U two codes differed by a quarter in one of our tests. Real carriers in such a crystal may hop as small polarons, which are left out.", "Coordinates of k are in the reciprocal axes of the conventional cell.", "The remaining notes are on the crystal's structure and ground state.", "In our tests on oxides, the gap in r²SCAN with a U missed measured ones by 0.5 eV on average, and was about as often too wide as too narrow.", "r²SCAN+U can choose the wrong magnetic order, or give one to a crystal that really has none.", "With a U, an order of the d orbitals can distort a crystal far more than it really does."], "caution": "Some of these results are doubtful; see the notes after them.", "values": {"electron_mass_mₑ": "over 50", "electron_masses_by_direction_mₑ": {"at 8° from [01−1]": "over 50", "at 21° from the normal to the bc plane": "over 50", "at 8° from [111]": "over 50"}, "electron_density_of_states_mass_mₑ": 18, "effective_density_of_conduction_states_at_300_K_per_cm3": 1.9e+21, "conduction_bottom_at": "near k = (0.38, 0.01, 0.61)", "distance_to_the_next_conduction_band_of_its_spin_eV": 0.01, "distance_to_the_conduction_bottom_of_the_other_spin_eV": 0.08, "hole_mass_mₑ": "over 50", "hole_masses_by_direction_mₑ": {"at 18° from c": "over 50", "at 19° from [11−1]": "over 50", "at 23° from the normal to the ac plane": "over 50"}, "hole_density_of_states_mass_mₑ": 17, "effective_density_of_valence_states_at_300_K_per_cm3": 1.8e+21, "valence_top_at": "zone-boundary point k = (0, 0, 0.5)", "distance_to_the_next_valence_band_of_its_spin_eV": 0.47, "distance_to_the_valence_top_of_the_other_spin_eV": 1.18}, "structure": {"cell": {"a": 8.472, "b": 8.536, "c": 8.541, "alpha": 60.42, "beta": 60.64, "gamma": 60.67}, "sites": [["Fe", "1a", 0, 0, 0], ["Fe", "1a", 0.1367, 0.1405, 0.1401], ["Fe", "1a", 0.3498, 0.3496, 0.3489], ["Fe", "1a", 0.4931, 0.4942, 0.4945], ["Fe", "1a", 0.6364, 0.6383, 0.6382], ["Sb", "1a", 0.8504, 0.8522, 0.8512], ["P", "1a", 0.0397, 0.4499, 0.7401], ["P", "1a", 0.2459, 0.9501, 0.5348], ["P", "1a", 0.4471, 0.7398, 0.0396], ["P", "1a", 0.5342, 0.2464, 0.95], ["P", "1a", 0.739, 0.0407, 0.4484], ["P", "1a", 0.9474, 0.5348, 0.2467], ["O", "1a", 0.0001, 0.6116, 0.8055], ["O", "1a", 0.0463, 0.2609, 0.9072], ["O", "1a", 0.0787, 0.9333, 0.7373], ["O", "1a", 0.1059, 0.5042, 0.3032], ["O", "1a", 0.1739, 0.9913, 0.3839], ["O", "1a", 0.2374, 0.437, 0.5855], ["O", "1a", 0.2551, 0.9046, 0.0493], ["O", "1a", 0.301, 0.1088, 0.5045], ["O", "1a", 0.3834, 0.1735, 0.9903], ["O", "1a", 0.4004, 0.7533, 0.5584], ["O", "1a", 0.436, 0.5828, 0.2342], ["O", "1a", 0.4969, 0.6745, 0.8821], ["O", "1a", 0.5038, 0.3001, 0.1089], ["O", "1a", 0.5547, 0.4031, 0.7547], ["O", "1a", 0.5831, 0.2362, 0.4343], ["O", "1a", 0.6072, 0.8083, 0.0023], ["O", "1a", 0.6737, 0.8828, 0.4964], ["O", "1a", 0.7382, 0.0797, 0.9329], ["O", "1a", 0.7492, 0.556, 0.4013], ["O", "1a", 0.8039, 0.0033, 0.6104], ["O", "1a", 0.8839, 0.4978, 0.6709], ["O", "1a", 0.905, 0.0515, 0.2585], ["O", "1a", 0.932, 0.7369, 0.0792], ["O", "1a", 0.9887, 0.3847, 0.1748]], "relaxed_in": "r²SCAN+U (U = 2.5 eV on Fe)", "starting_structure": "a calculated one from the Materials Project"}, "ground_state": {"method": "r²SCAN+U", "program": "dft", "energy_above_hull_meV_per_atom": 23, "magnetic_order": "ferrimagnetic", "kind_of_order_is_decided_in_this_method": false}, "notes_on_the_results": {"notes": ["Electrons, whose edge lies at a point near k = (0.38, 0.01, 0.61): 87 mₑ at 8° from [01−1], 93 at 21° from the normal to the bc plane and 280 at 8° from [111], with a harmonic mean of 120. Their density-of-states mass, that of one band with both spins which would hold as many carriers as all their valleys do, is 18.0 mₑ. At the edge's own wavevector, the next band of its spin lies 0.04 eV higher. Among the states within 0.1 eV of the edge, that vertical distance falls to about 0.01 eV. The other spin's edge lies about 0.08 eV higher.", "Holes, whose edge lies at the zone-boundary point k = (0, 0, 0.5): 1400 mₑ at 18° from c, 2000 at 19° from [11−1] and 4800 at 23° from the normal to the ac plane, with a harmonic mean of 2100. Their density-of-states mass, that of one band with both spins which would hold as many carriers as all their valleys do, is 17.4 mₑ. At the edge's own wavevector, the next band of its spin lies 0.49 eV lower. Among the states within 0.1 eV of the edge, that vertical distance falls to about 0.47 eV. The other spin's edge lies about 1.18 eV lower.", "HSE06 puts the conduction bottom at Γ, so the electrons' masses may differ from these.", "The remaining notes are on the crystal's structure and ground state.", "The crystal's structure is within 0.1 Å of space group R3.", "The crystal's relaxation began in space group R3 with 36 atoms in the primitive cell, and didn't keep that symmetry.", "The magnetic order is undecided, since the lowest states are too close to rank with confidence."], "on_the_method": {"known_error": "We have no test on magnets or on bands as narrow as its electrons' and holes', whose masses depend strongly on the functional and the U, and whose real carriers often hop as small polarons."}}, "run_times": {"this_property": ["r²SCAN+U single point with band energies, 5 runs (36 atoms, 144 k-points, spin-polarised): from 2.4 min (bands at 1 k-point) to 8.1 min (bands at 320 k-points) on 16 vCPUs, summing to 23 min.", "BoltzTraP2, band interpolation and Boltzmann transport (36 atoms, 11 bands, 63 irreducible k-points): 5 s on 4 vCPUs (AMD EPYC).", "Together these used 6.2 vCPU-hours."]}}